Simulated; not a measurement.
{"property": "XPS core-level shifts at a defect", "host": "wurtzite GaN", "formula": "GaN", "space_group": "P6_3mc", "defect": "Ca on a site of Ga next to Ge on a site of Ga", "symbol": "Ca_Ga–Ge_Ga(0)", "charge": 0, "series": ["Core-level shifts of Ge in wurtzite GaN", "Core-level shifts of Ca in wurtzite GaN", "Core-level shifts of the host's atoms around a guest on a site of Ga next to Ge on a site of Ga in wurtzite GaN"], "method": "Every value is calculated by DFT, and not measured, in the plane-wave PAW program VASP 6.6.1. The cell has 156 sites, on a lattice from r²SCAN in our DFT code, with one mean-value k-point, a cutoff of 410 eV, a finer grid for the density than usual and the PAW files Ca_sv, Ga_d_GW, Ge_d_GW and N. The start is the lowest state of this charge in an earlier search of many sites, shapes and spins, in r²SCAN and HSE06. Its relaxation is in the meta-GGA r²SCAN, as a closed shell. That state's bonds, charges and core levels are used to choose at most three atoms, within 5.5 Å of the defect. On that structure, r²SCAN, the screened hybrid HSE06 and the GGA PBEsol give each one's binding energy as the difference of two total energies (ΔSCF), without and with a whole core hole. Its electron leaves the cell, the valence electrons relax, and the atoms and the other core electrons are held. The hole has no spin, and there is no spin–orbit coupling. Such an energy holds a constant of the PAW file, so only its shift is given, from a reference in the same supercell. Our own code aligns each cell with the perfect one by its far atoms' core levels, and takes out the potential of a charged defect's images, as Kumagai and Oba's point charges (Phys. Rev. B 89, 195205) in the crystal's calculated static permittivity. Bader charges are from critic2, with the smooth valence density summed in the whole density's basins, so they can differ from all-electron ones. The warm-ups start from neutral atoms' density, which in a charged cell draws a harmless warning from VASP's mixer (BRMIX).", "definitions": "A positive shift is to a higher binding energy. It's that between two peaks of one sample, with one Fermi level, in the limit of few defects. A defect that moves the Fermi level also moves all the peaks together, which isn't counted. A charged defect's own potential is counted, with no screening by free carriers or by a nearby defect of the other sign. The initial-state part is from the Kohn–Sham core level in the ground state, and the screening part is the rest, which is negative where the electrons screen the hole better than at the reference. The final state is the one that an SCF with a closed shell reached, and there are no satellites, widths or intensities. Few atoms lie beside a dilute defect, so a shift doesn't show that its peak could be seen. A small v is a vacancy.", "lab_check": "This method missed its lab check, whose mark was a mean miss of 25%. On 36 shifts of a host's atom with one or two known bonds changed, r²SCAN's mean miss was 0.63 eV, or 56% of the measured shifts' mean size (59% in HSE06 and 52% in PBEsol). Of the 34 that were measured at 0.3 eV or more, it gave 33 the right sign and 1 almost no shift, but it gave the smaller shift of Si–H in silicon the wrong sign. All are lines of O, C, Si, Ge or As, so no metal's line was checked, and none was measured at a lone defect in a bulk crystal. They are of the same bond at a surface, at an interface or in a film, where its strain, screening and charge differ. Our shift was too large in 13 of the 14 where our defect was charged (mostly O–H), and too small in 15 of the 22 where it was neutral. On 6 shifts between two forms of a guest, mostly in heavily doped or implanted samples, r²SCAN's mean miss was 2.55 eV (89%), with every sign right. Most of that miss is from two shifts in SiO₂ between forms of opposite charge, which it made about 2.5 times too large.", "known_error": "In our tests in r²SCAN, a cell about twice as large moved 35 shifts at 16 charged defects by a mean 0.02 eV (1.5% of their mean size) and at most 0.08, and 12 shifts at 6 neutral ones by a mean 0.04 eV (6%) and at most 0.15, at a deep defect in silicon. A cutoff of 600 eV with harder PAW files for the light elements moved 20 shifts by a mean 0.01 eV (0.7%). Like atoms' core levels in the perfect cells differ by up to 0.04 eV, and mostly by under 0.01, so a shift of under 0.1 eV means little. Searching 61 defects again, with three times the random moves, found a lower state at 7 of their 183 stable charges (4%).", "lines": [{"line": "Ge 2p", "atom": "Ge1", "which": "the defect's own Ge", "neighbours_in_r²SCAN": "4 N at 1.83 to 1.91 Å", "Bader_charge_in_r²SCAN_e": 2.02, "against": "the line of Ge_Ga(+1) in the same crystal", "shift_eV": {"r²SCAN": -0.54, "HSE06": -0.54, "PBEsol": -0.53}, "agreement_between_methods": "The three methods agree on the sign. They span 0.01 eV, or 2% of their mean size.", "parts_in_r²SCAN_eV": {"initial_state": -0.54, "screening": 0.0}, "alignment_and_images_included_in_r²SCAN_eV": -0.32, "reference_sites_in_r²SCAN": [{"neighbours": "4 N at 1.88 to 1.89 Å", "Bader_charge_e": 2.03}], "shift_in_r²SCAN_in_a_cell_of_312_sites_eV": -0.54}, {"line": "Ca 2p", "atom": "Ca2", "which": "the defect's own Ca", "neighbours_in_r²SCAN": "4 N at 2.22 to 2.25 Å", "Bader_charge_in_r²SCAN_e": 1.43, "against": "the line of Ca_Ga(-1) in the same crystal", "shift_eV": {"r²SCAN": 0.52, "HSE06": 0.52, "PBEsol": 0.5}, "agreement_between_methods": "The three methods agree on the sign. They span 0.02 eV, or 4% of their mean size.", "parts_in_r²SCAN_eV": {"initial_state": 0.51, "screening": 0.01}, "alignment_and_images_included_in_r²SCAN_eV": 0.32, "reference_sites_in_r²SCAN": [{"neighbours": "4 N at 2.22 to 2.24 Å", "Bader_charge_e": 1.43}], "shift_in_r²SCAN_in_a_cell_of_312_sites_eV": 0.5}, {"line": "N 1s", "atom": "N3", "which": "the N whose bonds the defect changes most, or one of several such, which is on or near a site of its own, 1.8 Å from the nearest part of the defect", "neighbours_in_r²SCAN": "1 Ge at 1.83 Å, 2 Ga at 1.93 Å and 1 Ca at 2.25 Å", "Bader_charge_in_r²SCAN_e": -1.67, "against": "the line of N in the perfect crystal", "shift_eV": {"r²SCAN": -0.25, "HSE06": -0.24, "PBEsol": -0.25}, "agreement_between_methods": "The three methods agree on the sign. They span 0.01 eV, or 4% of their mean size.", "parts_in_r²SCAN_eV": {"initial_state": -0.4, "screening": 0.15}, "alignment_and_images_included_in_r²SCAN_eV": 0.01, "reference_sites_in_r²SCAN": [{"neighbours": "4 Ga at 1.95 Å", "Bader_charge_e": -1.61}], "shift_in_r²SCAN_in_a_cell_of_312_sites_eV": -0.25}], "structure_in_r²SCAN": {"shape": "One Ge lies on a 4-fold site of Ga, with 4 N at 1.83 to 1.91 Å. One Ca lies on a 4-fold site of Ga, with 4 N at 2.22 to 2.25 Å. Those two atoms are 3.21 Å apart.", "largest_force_eV_per_Å": 0.02, "triplet_above_the_closed_shell_at_this_structure_and_k_point_eV": 3.11, "nearest_and_most_shifted_atoms": {"columns": "atom, x, y and z (Å from the defect's middle), Bader charge (e), and initial-state shift (eV; Ca 2p, Ga 2p, Ge 2p and N 1s) from its own site in the perfect crystal, or for one of the defect's own atoms from its reference", "rows": ["Ge1 -0.820 -0.472 -1.295 +2.02 -0.54", "Ca2 0.820 0.472 1.296 +1.43 +0.51", "N3 -1.014 -0.580 0.518 -1.67 -0.40", "N4 -0.770 -2.244 -1.927 -1.61 +0.58", "N5 -2.331 0.455 -1.927 -1.61 +0.58", "N6 0.763 0.441 -1.845 -1.61 +0.69", "N7 2.647 -0.573 0.600 -1.67 -1.05", "N8 0.828 2.578 0.601 -1.67 -1.04", "N9 0.828 0.477 3.523 -1.67 -1.03", "Ga10 -2.378 -3.210 -1.263 +1.62 +0.22", "Ga11 -3.971 -0.455 -1.267 +1.62 +0.22", "Ga12 -0.757 -2.278 -3.902 +1.62 +0.17", "Ga13 -2.358 0.479 -3.903 +1.62 +0.18", "Ga14 0.827 0.477 -3.854 +1.61 +0.26", "Ga15 -2.349 2.331 -1.267 +1.61 +0.21", "Ga16 -0.807 -2.325 1.305 +1.61 +0.06"]}, "references": {"Ca_Ga(-1)": "One Ca lies on a 4-fold site of Ga, with 4 N at 2.22 to 2.24 Å.", "Ge_Ga(+1)": "One Ge lies on a 4-fold site of Ga, with 4 N at 1.88 to 1.89 Å."}, "primitive_cell_Å": ["3.1839 0.0000 0.0000", "-1.5920 2.7574 0.0000", "0.0000 0.0000 5.1846"], "supercell_matrix": [[3, -1, 1], [-2, -3, 2], [1, -2, -2]], "nearest_image_Å": 12.6}, "run_times": ["r²SCAN relaxation in VASP, with core levels and a triplet's single point, 3 runs (156 atoms): 1,121 to 1,156 s each on 16 vCPUs (AMD EPYC).", "r²SCAN relaxation of the perfect cell in VASP, with core levels (156 atoms): 701 s on 16 vCPUs (AMD EPYC).", "r²SCAN single point in VASP, and its Bader charges in critic2, 4 runs (156 atoms): 464 to 809 s each on 16 vCPUs (AMD EPYC).", "r²SCAN single points without a core hole and with each, in VASP, from a semilocal warm-up, 4 runs (156 atoms): 970 to 2,479 s each on 16 vCPUs (AMD EPYC).", "HSE06 single point without a core hole, in VASP, from a semilocal warm-up, 4 runs (156 atoms): 2,534 to 3,200 s each on 16 vCPUs (AMD EPYC).", "HSE06 single point with a core hole, in VASP, from a semilocal warm-up, 6 runs (156 atoms): 1,786 to 3,390 s each on 16 vCPUs (AMD EPYC, Intel Xeon).", "PBEsol single points without a core hole and with each, in VASP, from a semilocal warm-up, 4 runs (156 atoms): 424 to 1,230 s each on 16 vCPUs (AMD EPYC).", "PBEsol single point without a core hole, in VASP, from a semilocal warm-up (156 atoms): 181 s on 16 vCPUs (Intel Xeon).", "r²SCAN relaxation in VASP, with core levels and a triplet's single point, 3 runs (312 atoms): 2,997 to 6,246 s each on 32 vCPUs (AMD EPYC, Intel Xeon).", "r²SCAN relaxation of the perfect cell in VASP, with core levels (312 atoms): 1,690 s on 32 vCPUs (AMD EPYC).", "r²SCAN single points without a core hole and with each, in VASP, from a semilocal warm-up, 4 runs (312 atoms): 1,931 to 3,865 s each on 32 vCPUs (AMD EPYC, Intel Xeon)."]}